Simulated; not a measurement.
{"formula": "SbO(SO4)", "space_group": "P-1", "property": "dielectric response", "method": {"name": "r²SCAN perturbation theory, at 0 K", "program": "dft", "known_error": "In our tests against measurements, in r²SCAN, electronic permittivities of main-group and closed-shell compounds were typically 4% too high (65 crystals), and static ones from 20 to 40 were 16% off (20, mostly measured at room temperature)."}, "notes": ["The indices and the reflectance, at normal incidence, hold well below the gap and above the vibrations, and the polarisability is by Clausius and Mossotti's relation. A single permittivity is a mean over directions, and the single index and the reflectance follow from the mean electronic permittivity. The principal indices are listed lowest first, and the birefringence is their spread.", "Tensors have x along a and y in the plane of a and b, and a Born tensor is that of the atom at its site's listed position, with a row for each direction of the field. An element's sites are numbered in the structure's order.", "The listed frequencies are harmonic, at Γ and transverse, with each degenerate set given once. Stability away from Γ wasn't calculated.", "The values leave out spin–orbit coupling.", "The remaining notes are on the crystal's structure and ground state.", "The gap in r²SCAN is typically 20 to 30% too narrow, by our tests."], "structure": {"cell": {"a": 5.172, "b": 5.684, "c": 7.596, "alpha": 67.92, "beta": 70.12, "gamma": 87.89}, "sites": [["Sb", "1a", 0, 0, 0], ["Sb", "1b", 0, 0, 0.5], ["S", "2i", 0.4087, 0.6263, 0.2353], ["O", "2i", 0.0981, 0.9508, 0.758], ["O", "2i", 0.3073, 0.77, 0.0644], ["O", "2i", 0.2821, 0.3309, 0.8555], ["O", "2i", 0.3072, 0.7179, 0.4006], ["O", "2i", 0.3337, 0.3542, 0.3036]], "relaxed_in": "r²SCAN", "starting_structure": "a calculated one from the Alexandria database"}, "values": {"static_permittivity": 21.1, "electronic_permittivity": 3.85, "ionic_permittivity": 17.3, "refractive_index": 1.96, "principal_refractive_indices": [1.761, 1.868, 2.225], "birefringence": 0.464, "reflectance_below_the_gap": 0.105, "electronic_polarisability_Å3_per_formula_unit": 11.2, "static_permittivity_tensor": [[12.1, 5.3, 1.6], [5.3, 29.6, 7.2], [1.6, 7.2, 21.7]], "electronic_permittivity_tensor": [[3.48, 0.39, 0.53], [0.39, 3.53, 0.41], [0.53, 0.41, 4.53]], "born_charges_e": [{"site": "Sb1", "mean": 5.04, "tensor": [[5.71, 1.12, -0.16], [-0.28, 4.28, -0.05], [0.03, -0.48, 5.14]]}, {"site": "Sb2", "mean": 5.38, "tensor": [[3.68, 0.57, 0.83], [1.08, 5.67, 0.87], [0.71, 1.28, 6.78]]}, {"site": "S", "mean": 4.3, "tensor": [[4.3, -0.15, -0.15], [0.46, 4.44, -0.12], [-0.14, -0.34, 4.14]]}, {"site": "O1", "mean": -2.05, "tensor": [[-1.42, -0.61, -1.04], [-0.28, -1.38, -0.96], [-0.75, -1.05, -3.34]]}, {"site": "O2", "mean": -1.85, "tensor": [[-2.24, 0.6, -1.08], [0.6, -1.26, 0.4], [-1.15, 0.52, -2.06]]}, {"site": "O3", "mean": -1.99, "tensor": [[-3.06, -0.67, 1.03], [-0.68, -1.34, 0.31], [0.9, 0.23, -1.58]]}, {"site": "O4", "mean": -1.7, "tensor": [[-1.1, 0.66, 0.41], [0.47, -2.29, -1.12], [0.27, -0.91, -1.71]]}, {"site": "O5", "mean": -1.91, "tensor": [[-1.18, -0.68, 0.49], [-0.98, -3.14, 1.08], [0.51, 1.14, -1.41]]}], "infrared_active_frequencies_cm-1": [47, 78, 88, 119, 134, 185, 201, 219, 252, 273, 312, 408, 467, 563, 599, 616, 718, 981, 994, 1067, 1146], "permittivity_that_each_adds": [1.13, 7.64, 0.4, 2.9, 0.49, 0.89, 0.62, 1.08, 0.07, 0.48, 0.48, 0.0, 0.05, 0.01, 0.04, 0.01, 0.32, 0.18, 0.12, 0.18, 0.22], "other_optical_frequencies_cm-1": [91, 101, 130, 184, 201, 257, 267, 290, 409, 469, 567, 613, 623, 706, 969, 1001, 1123, 1164], "highest_polar_longitudinal_frequency_cm-1": 1262}, "ground_state": {"method": "r²SCAN", "program": "dft", "energy_above_hull_meV_per_atom": 64, "magnetic_order": "none"}, "notes_on_the_results": {"notes": ["Of the 17.3 that the ions add to the mean permittivity, 7.64 comes from the vibration at 78 cm⁻¹ (kinetic energy 63% Sb and 31% O) and 2.90 from that at 119 cm⁻¹ (51% O and 40% Sb). The lowest vibration that adds 0.1 or more is at 47 cm⁻¹ (76% O and 22% Sb), and adds 1.13. The polar vibrations' mean frequency, weighted by what each adds and taken over inverse squares, is 90 cm⁻¹.", "The lowest optical vibration's kinetic energy is 76% O and 22% Sb, and the highest one's 57% O and 43% S.", "The structure's symmetry forbids piezoelectricity."]}, "run_times": {"this_property": ["r²SCAN DFPT Γ-point phonons, permittivity and Born charges with their ground state (14 atoms, 84 k-points, further k-points of its own for the field's response): 68 s on 16 vCPUs (Intel Xeon)."]}}